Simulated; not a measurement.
{"formula": "MgZnTe2", "space_group": "I-42d", "property": "Seebeck coefficient against doping and temperature", "of": {"carriers": "holes"}, "method": {"name": "Boltzmann equation at a constant relaxation time, on r²SCAN's bands with spin–orbit coupling and without rVV10", "program": "The DFT code and BoltzTraP2 26.3.1"}, "notes": ["BoltzTraP2 interpolated the bands from 114 k-points that symmetry leaves distinct, and misses further points near the edges by about 3 meV.", "Each mass is that of one parabolic band with as many holes and the same conductivity or Seebeck coefficient.", "The values without an axis are for grains of all orientations side by side.", "While one sign of carrier conducts, the coefficient depends on how the relaxation time changes with energy, and not on its length. The second set of values has scattering in proportion to the density of states, which in doped crystals missed measurements by more, nearly always falling short, and sometimes had the wrong sign.", "The highest power factor is sought among the dopings of 10¹⁷ to 10²¹ per cm³ that give the coefficient the carriers' own sign, and leave the Fermi level within 0.5 eV of the gap.", "Doping only moves the Fermi level in the static crystal's bands, which is crude at 10²¹ per cm³. Phonon drag and polarons are left out, and whether the crystal can be so doped or so heated isn't calculated.", "The remaining notes are on the crystal's structure and ground state.", "The gap in r²SCAN+rVV10 is typically 20 to 30% too narrow, by our tests.", "With spin–orbit coupling a gap in r²SCAN+rVV10 is usually too narrow, so it needn't be nearer the real one than the gap without."], "caution": "Some of these results are doubtful; see the notes after them.", "structure": {"cell": {"a": 6.289, "c": 12.42}, "sites": [["Mg", "4a", 0, 0, 0], ["Zn", "4b", 0, 0, 0.5], ["Te", "8d", 0.2686, 0.25, 0.125]], "relaxed_in": "r²SCAN+rVV10", "starting_structure": "a calculated one from the Alexandria database"}, "values": {"net_doping_per_cm3": [1e+18, 1e+19, 1e+20, 1e+21], "seebeck_coefficient_microvolt_per_K": {"300 K": [502, 307, 131, 38], "600 K": [598, 400, 212, 76], "900 K": [657, 459, 266, 108]}, "seebeck_coefficient_with_scattering_by_density_of_states_microvolt_per_K": {"300 K": [435, 246, 89, 14], "600 K": [536, 339, 156, 33], "900 K": [591, 393, 203, 53]}, "seebeck_coefficient_by_axis_microvolt_per_K": {"a": {"300 K": [503, 307, 131, 38], "600 K": [598, 400, 211, 75], "900 K": [656, 458, 265, 106]}, "c": {"300 K": [500, 305, 131, 39], "600 K": [598, 401, 212, 77], "900 K": [658, 461, 268, 112]}}, "conductivity_over_relaxation_time_1e18_per_ohm_m_s": {"300 K": [0.041, 0.41, 4.0, 32], "600 K": [0.038, 0.38, 3.7, 32], "900 K": [0.036, 0.36, 3.5, 30]}, "conductivity_over_relaxation_time_by_axis_1e18_per_ohm_m_s": {"a": {"300 K": [0.04, 0.4, 3.9, 32], "600 K": [0.038, 0.38, 3.7, 31], "900 K": [0.035, 0.35, 3.5, 30]}, "c": {"300 K": [0.042, 0.42, 4.0, 34], "600 K": [0.039, 0.39, 3.8, 33], "900 K": [0.037, 0.37, 3.6, 32]}}, "fermi_level_below_the_valence_band_top_eV": {"300 K": [-0.08, -0.02, 0.07, 0.29], "600 K": [-0.22, -0.1, 0.04, 0.28], "900 K": [-0.39, -0.21, -0.02, 0.26]}, "conductivity_mass_in_electron_masses": {"300 K": [0.69, 0.69, 0.71, 0.87], "600 K": [0.74, 0.74, 0.76, 0.89], "900 K": [0.79, 0.79, 0.81, 0.93]}, "seebeck_mass_in_electron_masses": {"300 K": [1.1, 1.1, 1.1, 1.3], "600 K": [1.1, 1.1, 1.1, 1.3], "900 K": [1.2, 1.2, 1.2, 1.3]}, "highest_power_factor_over_relaxation_time_1e10_W_per_m_K2_s": {"300 K": 6.8, "600 K": 20, "900 K": 36}, "doping_at_that_power_factor_per_cm3": {"300 K": 1e+20, "600 K": 4e+20, "900 K": 7e+20}, "seebeck_coefficient_at_that_power_factor_microvolt_per_K": {"300 K": 134, "600 K": 125, "900 K": 129}, "gap_of_these_bands_eV": 2.23}, "ground_state": {"method": "r²SCAN+rVV10", "program": "dft", "energy_above_hull_meV_per_atom": 16, "magnetic_order": "none"}, "notes_on_the_results": {"notes": ["The bands have a gap of 2.23 eV, against a gap of 2.48 eV without spin–orbit coupling.", "Within 0.3 eV of their top, the valence bands have maxima at Γ (one valley, shared by 2 bands)."], "on_the_method": {"known_error": "In our only tests with gaps over 1 eV in r²SCAN, on three oxides and TiCoSb, whose gaps reach 2.2 eV, it fell short of all 14 measured coefficients, typically by a third."}}, "run_times": {"this_property": ["r²SCAN single point, 2 runs (8 atoms): 8 s (36 k-points) and 10 s (147 k-points) on 4 vCPUs (AMD EPYC).", "r²SCAN single point with band energies, 2 runs (8 atoms, 36 k-points): 8 s (bands at 3 k-points) and 14 s (bands at 39 k-points) on 4 vCPUs (AMD EPYC).", "r²SCAN+SOC single point with band energies, 3 runs (8 atoms, 36 k-points): from 15 s (bands at 20 k-points) to 64 s (bands at 81 k-points) on 16 vCPUs, summing to 1.7 min.", "r²SCAN+SOC single point with band energies (8 atoms, 36 k-points, bands at 3 k-points): 21 s on 4 vCPUs (AMD EPYC).", "BoltzTraP2, band interpolation and Boltzmann transport (8 atoms, 18 bands, 114 irreducible k-points): 9 s on 4 vCPUs (AMD EPYC).", "BoltzTraP2, band interpolation and search for valleys (8 atoms, 18 bands, 114 irreducible k-points): 9 s on 4 vCPUs (AMD EPYC).", "Together these used 33 vCPU-minutes."]}}